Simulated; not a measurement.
{"formula": "Sr(ClO3)2", "space_group": "Fdd2", "property": "Raman spectrum", "method": {"name": "harmonic modes at Γ, from force constants, Born charges and Raman tensors by perturbation theory in r²SCAN, with Placzek's formula for a powder's areas at 532 nm and 300 K, off resonance", "program": "The DFT code, with our own scripts for the modes, their symmetries and their areas", "known_error": "In our tests on 40 insulators, half of 110 measured Raman lines were met within 1.4%, and nine in ten within 7%; the line of largest area was the one that is measured strongest in 8 of 10 crystals (whose spectra we took from memory), and no efficiency was set against a measured one."}, "notes": ["Strongest means of largest area. Widths aren't calculated, and a narrow line may stand taller.", "A mode whose frequency is imaginary or zero has no Raman strength.", "Only a few kinds of bond are examined in naming a mode's motion, so it may also stretch others.", "A negative frequency is an imaginary one.", "Stability away from Γ wasn't calculated.", "The remaining notes are on the crystal's structure and ground state.", "The gap in r²SCAN is typically 20 to 30% too narrow, by our tests."], "caution": "Some of these results are doubtful; see the notes after them.", "structure": {"cell": {"a": 11.528, "b": 12.619, "c": 7.466}, "sites": [["Sr", "8a", 0, 0, 0], ["Cl", "16b", 0.0533, 0.2309, 0.6862], ["O", "16b", 0.0116, 0.368, 0.231], ["O", "16b", 0.0407, 0.1927, 0.1297], ["O", "16b", 0.1224, 0.2088, 0.5243]], "relaxed_in": "r²SCAN", "starting_structure": "a calculated one from the Materials Project"}, "values": {"lines_allowed_by_symmetry": 51, "strongest_line_cm-1": 958, "strongest_line_percent_of_area": 28, "strongest_line_efficiency_1e-9_per_cm_per_sr": 110, "total_efficiency_1e-9_per_cm_per_sr": 400, "lines": [{"frequency_cm-1": -13, "symmetry": "B1", "area_percent_of_strongest": null, "kinetic_energy_and_motion": "O 52%, Sr 38%"}, {"frequency_cm-1": 28, "symmetry": "B2", "area_percent_of_strongest": null, "kinetic_energy_and_motion": "O 90%; turns ClO₃ groups"}, {"frequency_cm-1": 50, "symmetry": "B1", "area_percent_of_strongest": 13, "kinetic_energy_and_motion": "O 73%, Cl 18%; turns ClO₃ groups"}, {"frequency_cm-1": 69, "symmetry": "A2", "area_percent_of_strongest": 8, "kinetic_energy_and_motion": "O 44%, Cl 36%, Sr 20%; shifts ClO₃ groups"}, {"frequency_cm-1": 84, "symmetry": "A1", "area_percent_of_strongest": 4, "kinetic_energy_and_motion": "O 59%, Cl 29%; shifts ClO₃ groups"}, {"frequency_cm-1": 85, "symmetry": "A2", "area_percent_of_strongest": 2, "kinetic_energy_and_motion": "O 66%, Cl 33%; shifts ClO₃ groups"}, {"frequency_cm-1": 86, "symmetry": "B2", "area_percent_of_strongest": "<1", "kinetic_energy_and_motion": "Sr 67%, O 24%"}, {"frequency_cm-1": 109, "symmetry": "A1", "area_percent_of_strongest": 7, "kinetic_energy_and_motion": "O 84%"}, {"frequency_cm-1": 109, "symmetry": "B2", "area_percent_of_strongest": 3, "kinetic_energy_and_motion": "Sr 48%, O 38%"}, {"frequency_cm-1": 122, "symmetry": "B1", "area_percent_of_strongest": 1, "kinetic_energy_and_motion": "O 52%, Cl 30%, Sr 18%"}, {"frequency_cm-1": 125, "symmetry": "A2", "area_percent_of_strongest": 6, "kinetic_energy_and_motion": "O 87%; turns ClO₃ groups"}, {"frequency_cm-1": 128, "symmetry": "A1", "area_percent_of_strongest": 21, "kinetic_energy_and_motion": "O 78%; turns ClO₃ groups"}, {"frequency_cm-1": 131, "symmetry": "B2", "area_percent_of_strongest": 2, "kinetic_energy_and_motion": "O 87%; turns ClO₃ groups"}, {"frequency_cm-1": 134, "symmetry": "A2", "area_percent_of_strongest": "<1", "kinetic_energy_and_motion": "Sr 63%, O 24%"}, {"frequency_cm-1": 136, "symmetry": "B1", "area_percent_of_strongest": 3, "kinetic_energy_and_motion": "Sr 58%, O 39%"}, {"frequency_cm-1": 141, "symmetry": "A1", "area_percent_of_strongest": 5, "kinetic_energy_and_motion": "O 76%, Cl 19%; turns ClO₃ groups"}, {"frequency_cm-1": 143, "symmetry": "B1", "area_percent_of_strongest": 1, "kinetic_energy_and_motion": "O 75%, Sr 15%"}, {"frequency_cm-1": 143, "symmetry": "A2", "area_percent_of_strongest": "<1", "kinetic_energy_and_motion": "O 63%, Cl 28%; shifts ClO₃ groups"}, {"frequency_cm-1": 145, "symmetry": "B2", "area_percent_of_strongest": 3, "kinetic_energy_and_motion": "O 58%, Cl 23%, Sr 19%; turns ClO₃ groups"}, {"frequency_cm-1": 160, "symmetry": "B2", "area_percent_of_strongest": 1, "kinetic_energy_and_motion": "O 57%, Cl 36%; shifts ClO₃ groups"}, {"frequency_cm-1": 162, "symmetry": "A2", "area_percent_of_strongest": "<1", "kinetic_energy_and_motion": "O 89%; turns ClO₃ groups"}, {"frequency_cm-1": 162, "symmetry": "A1", "area_percent_of_strongest": 3, "kinetic_energy_and_motion": "O 62%, Cl 21%, Sr 17%; turns ClO₃ groups"}, {"frequency_cm-1": 171, "symmetry": "B1", "area_percent_of_strongest": 1, "kinetic_energy_and_motion": "O 69%, Cl 28%"}, {"frequency_cm-1": 181, "symmetry": "A2", "area_percent_of_strongest": 2, "kinetic_energy_and_motion": "O 87%; turns ClO₃ groups"}, {"frequency_cm-1": 183, "symmetry": "B1", "area_percent_of_strongest": 1, "kinetic_energy_and_motion": "O 65%, Sr 23%"}, {"frequency_cm-1": 198, "symmetry": "A1", "area_percent_of_strongest": 2, "kinetic_energy_and_motion": "O 64%, Sr 18%, Cl 17%"}, {"frequency_cm-1": 205, "symmetry": "B2", "area_percent_of_strongest": 2, "kinetic_energy_and_motion": "O 68%, Sr 19%"}, {"frequency_cm-1": 470, "symmetry": "B1", "area_percent_of_strongest": 2, "kinetic_energy_and_motion": "O 85%; bends ClO₃ groups"}, {"frequency_cm-1": 470, "symmetry": "B2", "area_percent_of_strongest": 8, "kinetic_energy_and_motion": "O 86%; bends ClO₃ groups"}, {"frequency_cm-1": 475, "symmetry": "A1", "area_percent_of_strongest": 6, "kinetic_energy_and_motion": "O 87%; bends ClO₃ groups"}, {"frequency_cm-1": 477, "symmetry": "A2", "area_percent_of_strongest": 7, "kinetic_energy_and_motion": "O 85%; bends ClO₃ groups"}, {"frequency_cm-1": 505, "symmetry": "A1", "area_percent_of_strongest": 15, "kinetic_energy_and_motion": "O 85%; bends ClO₃ groups"}, {"frequency_cm-1": 511, "symmetry": "A2", "area_percent_of_strongest": "<1", "kinetic_energy_and_motion": "O 83%, Cl 17%; bends ClO₃ groups"}, {"frequency_cm-1": 512, "symmetry": "B2", "area_percent_of_strongest": 3, "kinetic_energy_and_motion": "O 88%; bends ClO₃ groups"}, {"frequency_cm-1": 513, "symmetry": "B1", "area_percent_of_strongest": 4, "kinetic_energy_and_motion": "O 87%; bends ClO₃ groups"}, {"frequency_cm-1": 614, "symmetry": "A1", "area_percent_of_strongest": 3, "kinetic_energy_and_motion": "O 66%, Cl 34%; bends ClO₃ groups"}, {"frequency_cm-1": 618, "symmetry": "A2", "area_percent_of_strongest": "<1", "kinetic_energy_and_motion": "O 68%, Cl 32%; bends ClO₃ groups"}, {"frequency_cm-1": 621, "symmetry": "B1", "area_percent_of_strongest": 4, "kinetic_energy_and_motion": "O 67%, Cl 33%; bends ClO₃ groups"}, {"frequency_cm-1": 621, "symmetry": "B2", "area_percent_of_strongest": 4, "kinetic_energy_and_motion": "O 68%, Cl 32%; bends ClO₃ groups"}, {"frequency_cm-1": 893, "symmetry": "A1", "area_percent_of_strongest": 23, "kinetic_energy_and_motion": "O 63%, Cl 37%; stretches Cl–O antisymmetrically"}, {"frequency_cm-1": 900, "symmetry": "B2", "area_percent_of_strongest": 1, "kinetic_energy_and_motion": "O 62%, Cl 38%; stretches Cl–O antisymmetrically"}, {"frequency_cm-1": 901, "symmetry": "A2", "area_percent_of_strongest": 16, "kinetic_energy_and_motion": "O 68%, Cl 32%; stretches Cl–O"}, {"frequency_cm-1": 914, "symmetry": "B1", "area_percent_of_strongest": "<1", "kinetic_energy_and_motion": "O 68%, Cl 32%; stretches Cl–O"}, {"frequency_cm-1": 956, "symmetry": "B2", "area_percent_of_strongest": 17, "kinetic_energy_and_motion": "O 73%, Cl 27%; stretches Cl–O"}, {"frequency_cm-1": 958, "symmetry": "A1", "area_percent_of_strongest": 100, "kinetic_energy_and_motion": "O 74%, Cl 26%; stretches Cl–O"}, {"frequency_cm-1": 969, "symmetry": "A2", "area_percent_of_strongest": 9, "kinetic_energy_and_motion": "O 69%, Cl 31%; stretches Cl–O"}, {"frequency_cm-1": 970, "symmetry": "B1", "area_percent_of_strongest": 4, "kinetic_energy_and_motion": "O 65%, Cl 35%; stretches Cl–O antisymmetrically"}, {"frequency_cm-1": 1026, "symmetry": "B2", "area_percent_of_strongest": 3, "kinetic_energy_and_motion": "O 64%, Cl 36%; stretches Cl–O antisymmetrically"}, {"frequency_cm-1": 1026, "symmetry": "A1", "area_percent_of_strongest": 17, "kinetic_energy_and_motion": "O 65%, Cl 35%; stretches Cl–O antisymmetrically"}, {"frequency_cm-1": 1032, "symmetry": "A2", "area_percent_of_strongest": "<1", "kinetic_energy_and_motion": "O 66%, Cl 34%; stretches Cl–O antisymmetrically"}, {"frequency_cm-1": 1033, "symmetry": "B1", "area_percent_of_strongest": 14, "kinetic_energy_and_motion": "O 65%, Cl 35%; stretches Cl–O"}], "optical_modes_by_where_symmetry_allows_them": {"Raman": "13A2", "Raman and infrared": "12A1 + 13B1 + 13B2"}, "mean_electronic_permittivity": 2.56}, "ground_state": {"method": "r²SCAN", "program": "dft", "energy_above_hull_meV_per_atom": 115, "magnetic_order": "none"}, "notes_on_the_results": {"notes": ["Its lines under 50 cm⁻¹ aren't counted among the strongest, in the shares or in the efficiencies. They lie close to the laser's own line, and their areas go nearly as the inverse square of an unsure frequency. As calculated, and in percent of the strongest line above 50 cm⁻¹, the area is 34 at 28 cm⁻¹.", "In the vibration at 958 cm⁻¹, with the largest move of an atom taken as 0.1 Å, the first-order changes of length include +0.03 to +0.14 Å for Cl–O (1.47 to 1.51 Å long, and changing most at 1.49) and −0.07 to −0.01 Å for Sr–O (2.57 to 2.67 Å long, and changing most at 2.61).", "For the three strongest lines above 50 cm⁻¹, the sites with at least 15% of the kinetic energy are: O1 (59%) and Cl (26%) in the A1 line at 958 cm⁻¹; O2 (59%) and Cl (37%) in the A1 line at 893 cm⁻¹; O3 (62%) in the A1 line at 128 cm⁻¹. An element's sites are numbered in the structure's order.", "The lowest frequency is too near zero to tell whether the crystal would distort, since for such a vibration a real one under 26 cm⁻¹ can't be told from an imaginary one.", "Polar modes are given at their transverse frequencies, with only the Raman area that is scattered within about 15 cm⁻¹ of those. Their longitudinal and oblique waves scatter at other frequencies, up to 1083 cm⁻¹, and are left out of the lines, the total and the shares."]}, "run_times": {"this_property": ["r²SCAN DFPT Γ-point phonons, permittivity and Born charges with their ground state (18 atoms, 32 k-points, further k-points of its own for the field's response): 71 s on 16 vCPUs (Intel Xeon).", "r²SCAN DFPT Raman tensors and χ⁽²⁾ with their ground state (18 atoms, 3×3×3 k-mesh, further k-points of its own for the field's response): 2.4 min on 16 vCPUs (Intel Xeon).", "Together these used 57 vCPU-minutes."]}}